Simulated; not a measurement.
{"formula": "Ag3As2Se4", "space_group": "C2/c", "property": "electric field gradients and quadrupole couplings", "method": {"name": "r²SCAN", "program": "dft", "known_error": "In our tests on 74 crystals, 83 quadrupole couplings of various elements lay typically 10% from the measured ones, and within 25% four times in five, though small ones can be far off."}, "notes": ["The gradients are for atoms at rest. Vzz is the tensor's principal value of largest size. A coupling is the size of eQVzz/h, for the isotope's tabulated quadrupole moment Q (Stone, IAEA, INDC(NDS)-0833, 2021). A site's number counts its element's sites in the structure's order."], "caution": "Some of these results are doubtful; see the notes after them.", "structure": {"cell": {"a": 12.134, "b": 12.249, "c": 5.642, "beta": 96.13}, "sites": [["Ag", "4e", 0, 0.0357, 0.25], ["Ag", "8f", 0.1296, 0.3772, 0.0299], ["As", "8f", 0.1538, 0.2047, 0.4854], ["Se", "8f", 0.0861, 0.3854, 0.5249], ["Se", "8f", 0.1547, 0.1289, 0.8802]], "relaxed_in": "r²SCAN", "starting_structure": "a calculated one from the Alexandria database"}, "values": {"sites": {"Ag1": {"Vzz_1e21_V_per_m2": 6.31, "asymmetry": 0.38}, "Ag2": {"Vzz_1e21_V_per_m2": -8.37, "asymmetry": 0.5}, "As": {"Vzz_1e21_V_per_m2": -12.0, "asymmetry": 0.42, "Vzz_axis": "at 62° to its shortest bond (to Se)", "isotope": "75As", "quadrupole_coupling_size_MHz": 90.5, "highest_NQR_line_MHz": 46.6}, "Se1": {"Vzz_1e21_V_per_m2": 23.7, "asymmetry": 0.33}, "Se2": {"Vzz_1e21_V_per_m2": 30.8, "asymmetry": 0.8}}}, "ground_state": {"method": "r²SCAN", "program": "dft", "energy_above_hull_meV_per_atom": 99, "magnetic_order": "none"}, "notes_on_the_results": {"notes": ["By Löwdin's projections, As's p orbital along the axis of Vzz holds 1.18 electrons, and the two across it 0.92 each on average. These counts move charge from anions to cations, so they compare only between sites with like neighbours, and to about 0.03 electron. In our tests such counts followed large changes of a gradient, but not always those of about 10%.", "At Ag1, Ag2, Se1 and Se2, a coarser mesh of k-points may change the gradient by up to a quarter, or by 0.04 × 10²¹ V/m² where it is small.", "Where the asymmetry is near 1, Vzz's sign and axis say little."]}, "run_times": {"this_property": ["r²SCAN single point with electric field gradients, 2 runs (18 atoms): 41 s (216 k-points) and 58 s (512 k-points) on 16 vCPUs (Intel Xeon).", "r²SCAN single point (18 atoms, 216 k-points): 63 s on 16 vCPUs (Intel Xeon).", "Together these used 43 vCPU-minutes."]}}